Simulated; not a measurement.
{"formula": "V4WRu", "space_group": "Cmmm", "property": "optical response and colour of a metal", "method": {"name": "r²SCAN", "program": "dft", "known_error": "In our tests on 21 metals, its reflectance near 633 nm missed the measured one by 4 percentage points in the median, but by 19 to 28 in copper, TiN and AuAl₂, and in an earlier test by 38 in VN."}, "notes": ["The spectrum is that of independent particles, without local fields or spin–orbit coupling. The free electrons' damping isn't calculated, but taken as 0.1 eV. The transitions between bands are smeared by 0.1 eV, and their lifetimes, which would smooth peaks and dips, are left out.", "A reflectance is a flat surface's at normal incidence, and the colour is that of its mirror reflection in daylight. They and ε are means over polarisations. The film is free-standing and has that mean ε, and the sunlight is AM1.5G. The sphere is far smaller than the wavelength, and a value for a range is a mean over photon energy. The dip is the lowest clear local minimum from 390 to 750 nm, and its place is only rough.", "The lowest plasmon is taken as the first energy at which ε₁ rises through zero with an ε₂ under 2, or under 5 if that zero is sharp. The strongest peak of energy loss can lie far higher. Over 8 eV ε₁ often grazes zero, so the plasmon can be many eV wide, and another zero could have counted. Its energy hasn't been tested against measurement."], "structure": {"cell": {"a": 4.244, "b": 9.045, "c": 4.247}, "sites": [["V", "4i", 0, 0.332, 0], ["V", "4j", 0, 0.1666, 0.5], ["W", "2a", 0, 0, 0], ["Ru", "2c", 0.5, 0, 0.5]], "relaxed_in": "r²SCAN", "starting_structure": "a calculated one from the Alexandria database"}, "values": {"unscreened_plasma_energy_of_free_electrons_eV": 5.64, "least_unscreened_plasma_energy_over_polarisations_eV": 5.09, "polarisation_of_plasmon_and_onset": "along a", "lowest_plasmon_eV": 10.84, "interband_onset_eV": null, "reflectance_percent": {"450 nm": 58, "550 nm": 64, "633 nm": 62, "650 nm": 61}, "permittivity_at_633_nm": {"ε1": 3.8, "ε2": 37}, "dip_in_reflectance": {"wavelength_nm": 420, "reflectance_percent": 57}, "interband_ε2": {"0.5 eV": 60, "0.75 eV": 52, "1 eV": 48, "1.25 eV": 40, "1.5 eV": 36, "2 eV": 37, "3 eV": 25, "5 eV": 13}, "colour_CIELAB": {"L*": 83, "a*": -3, "b*": 4, "C*": 5}, "sunlight_absorbed_by_an_opaque_piece_percent": 35, "daylight_through_a_10_nm_film_percent": 11, "width_of_hyperbolic_range_eV": 0.0, "absorption_of_a_small_sphere_in_water_um2_per_um3": {"400 to 700 nm": 8.9, "700 to 1350 nm": 3.5}, "mean_interband_ε2_from_800_to_2500_nm": 47}, "ground_state": {"method": "r²SCAN", "program": "dft", "energy_above_hull_meV_per_atom": 9, "magnetic_order": "none"}, "notes_on_the_results": {"notes": ["The free electrons' plasma energy is 5.64 eV (6.1 along a, 5.1 along b and 5.7 along c). The plasmon is given for light polarised along a, where the crystal conducts best. That polarisation's ε₁ first rises through zero at 1.47 eV, but with an ε₂ of 34 that is too damped to count as a plasmon. The lowest zero that is sharp, or has little loss, is the plasmon at 10.84 eV.", "For light polarised along a, the ε₂ of the transitions between bands is already over 1 at 0.3 eV, the lowest energy that is looked at, so no onset is given. A clear window, in which it stays under 1 just above the plasmon, is looked for only where the plasmon lies under 5 eV.", "At 633 nm, depending on the polarisation, it reflects 61% along a, 63% along b and 62% along c, a contrast of 2 points.", "The absorption of a small sphere of it in water has no strong, clear peak between 0.5 and 5 eV, but rises to 34 μm² per μm³ by 5 eV. The sphere's plasmon needs ε₁ near −3.5 and a small ε₂.", "From 1.06 eV to 1.46 eV, ε₁ is negative for one polarisation and positive for another, and that is the widest of several such stretches. But to count as hyperbolic it has to be larger in size than ε₂ in both, and no such range is 0.05 eV wide. Within that stretch it comes nearest at 1.18 eV, where ε is −10 + 41i along a, 2.3 + 49i along b and −7.5 + 42i along c."]}, "run_times": {"this_property": ["r²SCAN single point with independent-particle optics (6 atoms, 768 k-points, 384-point k-mesh for the optics, 99 bands, k·p interpolation between the k-points): 72 s on 4 vCPUs (AMD EPYC)."]}}